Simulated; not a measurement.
{"formula": "Rb3(B12H12)I", "space_group": "R-3m", "property": "Bader charges", "method": {"name": "r²SCAN, with Bader's analysis of the density", "program": "our DFT code", "known_error": "In our tests on over 100 crystals, our DFT code's and VASP's mean charges of an element differed by 0.01 e in the median, and by about 0.3 e at most, in perchlorates, where our DFT code's match a calculation with all the electrons."}, "notes": ["A Bader charge is not an oxidation state: in a salt it's usually smaller, and in an alloy it also counts how the atoms share the space.", "Our own script averages the atoms' charges, and gives any maximum of the density on a bond between two like atoms of a non-metal or metalloid to those atoms.", "The values leave out spin–orbit coupling.", "The remaining notes are on the crystal's structure and ground state.", "The gap in r²SCAN is typically 20 to 30% too narrow, by our tests.", "With spin–orbit coupling a gap in r²SCAN is usually too narrow, so it needn't be nearer the real one than the gap without."], "values": {"mean_charges_e": {"Rb": 0.87, "B": 0.5, "H": -0.66, "I": -0.78}, "mean_basin_volumes_Å3": {"Rb": 28.9, "B": 6.8, "H": 11.4, "I": 52.2}}, "structure": {"cell": {"a": 10.406, "c": 11.498}, "sites": [["Rb", "9d", 0.5, 0, 0.5], ["B", "18h", 0.0568, 0.9432, 0.3832], ["B", "18h", 0.0921, 0.9079, 0.5277], ["H", "18h", 0.0972, 0.9028, 0.3006], ["H", "18h", 0.1574, 0.8426, 0.5483], ["I", "3a", 0, 0, 0]], "relaxed_in": "r²SCAN", "starting_structure": "a calculated one from the Materials Project"}, "ground_state": {"method": "r²SCAN", "program": "our DFT code", "energy_above_hull_meV_per_atom": 2, "magnetic_order": "none"}, "run_times": {"this_property": ["Our DFT code, r²SCAN single point with Bader charges (28 atoms, 112 k-points): 45 s on 4 vCPUs (AMD EPYC)."]}}